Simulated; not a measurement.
{"formula": "Mg2Ru2Si", "space_group": "P4/mbm", "property": "plasma frequency and Fermi velocity", "method": {"name": "r²SCAN", "program": "The DFT code and BoltzTraP2 26.3.1", "known_error": "In our tests on 28 metals, its plasma frequencies missed the measured ones by 13% in the median and were mostly too high, most of all in the magnets Fe and FeSn, at 1.7 and 2.6 times the measured."}, "notes": ["BoltzTraP2 interpolated the bands from 1056 irreducible k-points. The sums over the Fermi surface are at 300 K, without spin–orbit coupling. The plasma frequency is Drude's, unscreened. All electrons are taken to have one mean free path λ, which isn't calculated. Correlations that make electrons heavier are left out.", "These are the figures of the magnetic order that is given, and can change much with that order."], "caution": "The crystal's structure or ground state is in some doubt; see the notes after the results.", "structure": {"cell": {"a": 6.111, "c": 4.29}, "sites": [["Mg", "4g", 0.1663, 0.6663, 0], ["Ru", "4h", 0.3557, 0.8557, 0.5], ["Si", "2b", 0, 0, 0.5]], "relaxed_in": "r²SCAN", "starting_structure": "a calculated one from the Open Quantum Materials Database"}, "values": {"plasma_frequency_eV": 2.99, "rms_fermi_velocity_1e5_m_per_s": 3.23, "resistivity_times_mean_free_path_1e-16_ohm_m2": 19.5, "lowest_plasma_frequency_eV": 2.81, "highest_plasma_frequency_eV": 3.32, "resistivity_times_mean_free_path_along_best_axis_1e-16_ohm_m2": 18.2, "resistivity_times_mean_free_path_along_worst_axis_1e-16_ohm_m2": 20.3}, "ground_state": {"method": "r²SCAN", "program": "dft", "energy_above_hull_meV_per_atom": 20, "magnetic_order": "antiferromagnetic", "kind_of_order_is_decided_in_this_method": false}, "notes_on_the_results": {"notes": ["The plasma frequency is 2.81 eV in the ab plane and 3.32 along c, with a root mean square of 2.99. On their own k-mesh, these sums have 0.52 states per eV and atom at the Fermi level.", "The resistivity times λ is 20.3 × 10⁻¹⁶ Ω m² in the ab plane and 18.2 along c, with a harmonic mean of 19.5.", "The remaining notes are on the crystal's structure and ground state.", "The magnetic order is undecided, since the lowest states are too close to rank with confidence. DFT often gives a metal weak moments that the real one lacks, so this one's may not be real."]}, "run_times": {"this_property": ["r²SCAN single point with band energies, 11 runs (20 atoms, 256 k-points, spin-polarised): from 21 s (bands at 39 k-points) to 90 s (bands at 320 k-points) on 16 vCPUs (AMD EPYC), summing to 11 min.", "BoltzTraP2, band interpolation and Boltzmann transport, 5 runs (20 atoms, 24 bands): from 6 s (39 irreducible k-points) to 23 s (1,056 irreducible k-points) on 4 vCPUs, summing to 55 s.", "Together these used 2.9 vCPU-hours."]}}